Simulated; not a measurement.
{"series": "The ions of MoMe₃₋ₙFₙ, in the gas", "what_changes": "the number of Me ligands that F replaces, n", "about": "These values are gathered from the members' own records, and the series may have further members that aren't given here. A pair of members is compared in the methods that have both. The methods disagree on it if two put it in opposite orders, each by more than any stated margin, and it's otherwise too close to tell if one is within that margin. Signs are counted likewise. A percentage is null where the mean size is within the margin. Agreement between methods doesn't show that they're right.", "quantities": [{"quantity": "the vertical ionisation energy, in eV", "methods_and_checks": ["Single points in PySCF, in a triple-zeta basis with diffuse functions (quadruple zeta for CCSD(T)), on ωB97X-D3(BJ) structures, with a shared spin–orbit shift and, unless the value is vertical, zero-point energy. A member may never have been made. The check that follows covers only the members that are marked as within it. On 24 measured vertical ionisation energies of transition metals' compounds (d⁰ and d¹⁰ halides and oxides, metallocenes and two carbonyls), ωB97M-V is off by a mean of 0.22 eV (2.3%), which passes the limit of 5% that was set beforehand, as do its trends."], "members": [{"member": "MoMe3", "ωB97M-V": 7.64, "PBE0-D3(BJ)": 7.64, "r²SCAN-D4": 7.59, "B2GP-PLYP-D3(BJ)": 7.62, "CCSD(T)": 7.72}, {"member": "MoMeF2", "ωB97M-V": 8.86, "PBE0-D3(BJ)": 8.86, "r²SCAN-D4": 8.62, "B2GP-PLYP-D3(BJ)": 8.8, "CCSD(T)": 8.85}, {"member": "MoF3", "ωB97M-V": 9.95, "PBE0-D3(BJ)": 9.96, "r²SCAN-D4": 9.66, "B2GP-PLYP-D3(BJ)": 9.86, "CCSD(T)": 9.92}], "agreement": {"margin": 0.05, "all methods": {"on_each_member's_sign": {"agree": 3, "disagree": 0}, "on_each_pair's_order": {"agree": 3, "disagree": 0}}, "PBE0-D3(BJ) against ωB97M-V": {"on_each_member's_sign": {"agree": 3, "disagree": 0}, "on_each_pair's_order": {"agree": 3, "disagree": 0}, "mean_difference": 0.00333, "mean_absolute_difference_as_percent_of_the_mean_size": 0.0, "mean_absolute_difference_in_changes_between_members_as_percent_of_their_mean_size": 0.4}, "r²SCAN-D4 against ωB97M-V": {"on_each_member's_sign": {"agree": 3, "disagree": 0}, "on_each_pair's_order": {"agree": 3, "disagree": 0}, "mean_difference": -0.193, "mean_absolute_difference_as_percent_of_the_mean_size": 2.2, "mean_absolute_difference_in_changes_between_members_as_percent_of_their_mean_size": 10.4}, "B2GP-PLYP-D3(BJ) against ωB97M-V": {"on_each_member's_sign": {"agree": 3, "disagree": 0}, "on_each_pair's_order": {"agree": 3, "disagree": 0}, "mean_difference": -0.0567, "mean_absolute_difference_as_percent_of_the_mean_size": 0.6, "mean_absolute_difference_in_changes_between_members_as_percent_of_their_mean_size": 3.0}, "CCSD(T) against ωB97M-V": {"on_each_member's_sign": {"agree": 3, "disagree": 0}, "on_each_pair's_order": {"agree": 3, "disagree": 0}, "mean_difference": 0.0133, "mean_absolute_difference_as_percent_of_the_mean_size": 0.5, "mean_absolute_difference_in_changes_between_members_as_percent_of_their_mean_size": 4.8}}}, {"quantity": "the adiabatic ionisation energy, in eV", "methods_and_checks": ["Single points in PySCF, in a triple-zeta basis with diffuse functions (quadruple zeta for CCSD(T)), on ωB97X-D3(BJ) structures, with a shared spin–orbit shift and, unless the value is vertical, zero-point energy. A member may never have been made. Each ion has the lowest form that any start reached. Other isomers weren't searched for, and may lie lower. The check that follows covers only the members that are marked as within it. On 23 measured adiabatic ionisation energies of transition metals' compounds (small oxides, carbonyls, Cp compounds and three monofluorides), ωB97M-V is off by a mean of 0.22 eV (2.9%), which passes the limit of 5% that was set beforehand, as do its trends."], "members": [{"member": "MoMe3", "ωB97M-V": 7.43, "PBE0-D3(BJ)": 7.43, "r²SCAN-D4": 7.39, "B2GP-PLYP-D3(BJ)": 7.4, "CCSD(T)": 7.5}, {"member": "MoMeF2", "ωB97M-V": 8.49, "PBE0-D3(BJ)": 8.47, "r²SCAN-D4": 8.3, "B2GP-PLYP-D3(BJ)": 8.43, "CCSD(T)": 8.48}, {"member": "MoF3", "ωB97M-V": 9.54, "PBE0-D3(BJ)": 9.53, "r²SCAN-D4": 9.31, "B2GP-PLYP-D3(BJ)": 9.49, "CCSD(T)": 9.55}], "agreement": {"margin": 0.05, "all methods": {"on_each_member's_sign": {"agree": 3, "disagree": 0}, "on_each_pair's_order": {"agree": 3, "disagree": 0}}, "PBE0-D3(BJ) against ωB97M-V": {"on_each_member's_sign": {"agree": 3, "disagree": 0}, "on_each_pair's_order": {"agree": 3, "disagree": 0}, "mean_difference": -0.01, "mean_absolute_difference_as_percent_of_the_mean_size": 0.1, "mean_absolute_difference_in_changes_between_members_as_percent_of_their_mean_size": 0.9}, "r²SCAN-D4 against ωB97M-V": {"on_each_member's_sign": {"agree": 3, "disagree": 0}, "on_each_pair's_order": {"agree": 3, "disagree": 0}, "mean_difference": -0.153, "mean_absolute_difference_as_percent_of_the_mean_size": 1.8, "mean_absolute_difference_in_changes_between_members_as_percent_of_their_mean_size": 9.0}, "B2GP-PLYP-D3(BJ) against ωB97M-V": {"on_each_member's_sign": {"agree": 3, "disagree": 0}, "on_each_pair's_order": {"agree": 3, "disagree": 0}, "mean_difference": -0.0467, "mean_absolute_difference_as_percent_of_the_mean_size": 0.5, "mean_absolute_difference_in_changes_between_members_as_percent_of_their_mean_size": 1.4}, "CCSD(T) against ωB97M-V": {"on_each_member's_sign": {"agree": 3, "disagree": 0}, "on_each_pair's_order": {"agree": 3, "disagree": 0}, "mean_difference": 0.0233, "mean_absolute_difference_as_percent_of_the_mean_size": 0.4, "mean_absolute_difference_in_changes_between_members_as_percent_of_their_mean_size": 3.8}}}, {"quantity": "the adiabatic electron affinity, in eV", "methods_and_checks": ["Single points in PySCF, in a triple-zeta basis with diffuse functions (quadruple zeta for CCSD(T)), on ωB97X-D3(BJ) structures, with a shared spin–orbit shift and, unless the value is vertical, zero-point energy. A member may never have been made. Each ion has the lowest form that any start reached. Other isomers weren't searched for, and may lie lower. The check that follows covers only the members that are marked as within it. On 36 measured adiabatic electron affinities of transition metals' compounds (mostly oxides and carbonyls, with only two halides), ωB97M-V is off by a mean of 0.20 eV (9.8%), which passes the limit of 12% that was set beforehand, as do its trends."], "members": [{"member": "MoMe3", "note": "The methods disagree on the spin of MoMe3⁻: the triplet is lower in r²SCAN-D4, by up to 0.08 eV. The relaxed MoMe3⁻ is taken as the quintet in every method.", "ωB97M-V": 0.36, "PBE0-D3(BJ)": 0.26, "r²SCAN-D4": 0.15, "B2GP-PLYP-D3(BJ)": 0.27, "CCSD(T)": 0.45}, {"member": "MoMeF2", "ωB97M-V": 1.03, "PBE0-D3(BJ)": 1.01, "r²SCAN-D4": 0.98, "B2GP-PLYP-D3(BJ)": 1.04, "CCSD(T)": 1.11}, {"member": "MoF3", "note": "The triplet of MoF3⁻ lies too close to its quintet to be sure of its spin.", "ωB97M-V": 1.19, "PBE0-D3(BJ)": 1.2, "r²SCAN-D4": 1.17, "B2GP-PLYP-D3(BJ)": 1.22, "CCSD(T)": 1.28}], "agreement": {"margin": 0.05, "all methods": {"on_each_member's_sign": {"agree": 3, "disagree": 0}, "on_each_pair's_order": {"agree": 3, "disagree": 0}}, "PBE0-D3(BJ) against ωB97M-V": {"on_each_member's_sign": {"agree": 3, "disagree": 0}, "on_each_pair's_order": {"agree": 3, "disagree": 0}, "mean_difference": -0.0367, "mean_absolute_difference_as_percent_of_the_mean_size": 5.0, "mean_absolute_difference_in_changes_between_members_as_percent_of_their_mean_size": 13.3}, "r²SCAN-D4 against ωB97M-V": {"on_each_member's_sign": {"agree": 3, "disagree": 0}, "on_each_pair's_order": {"agree": 3, "disagree": 0}, "mean_difference": -0.0933, "mean_absolute_difference_as_percent_of_the_mean_size": 10.9, "mean_absolute_difference_in_changes_between_members_as_percent_of_their_mean_size": 22.9}, "B2GP-PLYP-D3(BJ) against ωB97M-V": {"on_each_member's_sign": {"agree": 3, "disagree": 0}, "on_each_pair's_order": {"agree": 3, "disagree": 0}, "mean_difference": -0.0167, "mean_absolute_difference_as_percent_of_the_mean_size": 5.0, "mean_absolute_difference_in_changes_between_members_as_percent_of_their_mean_size": 14.5}, "CCSD(T) against ωB97M-V": {"on_each_member's_sign": {"agree": 3, "disagree": 0}, "on_each_pair's_order": {"agree": 3, "disagree": 0}, "mean_difference": 0.0867, "mean_absolute_difference_as_percent_of_the_mean_size": 10.1, "mean_absolute_difference_in_changes_between_members_as_percent_of_their_mean_size": 1.2}}}, {"quantity": "the peak of the total cross section for ionisation by electrons, in Å²", "methods_and_checks": ["The binary-encounter-Bethe (BEB) model, on PySCF's Hartree–Fock orbitals with its threshold moved to DFT's ionisation energy, or on G₀W₀'s levels from ωB97X-D3(BJ). Both have core potentials beyond Ne. On 1 measured peak cross section of a transition metal's compound, BEB on Hartree–Fock's levels is off by 0.30 Å² (2.0%), but that is too few to judge."], "members": [{"member": "MoMe3", "BEB on Hartree–Fock's levels": 14.8, "BEB on G₀W₀'s levels": 17.2}, {"member": "MoMeF2", "BEB on Hartree–Fock's levels": 9.04, "BEB on G₀W₀'s levels": 10.7}, {"member": "MoF3", "BEB on Hartree–Fock's levels": 6.95, "BEB on G₀W₀'s levels": 8.33}], "agreement": {"BEB on G₀W₀'s levels against BEB on Hartree–Fock's levels": {"on_each_member's_sign": {"agree": 3, "disagree": 0}, "on_each_pair's_order": {"agree": 3, "disagree": 0}, "mean_difference": 1.81, "mean_absolute_difference_as_percent_of_the_mean_size": 17.7, "mean_absolute_difference_in_changes_between_members_as_percent_of_their_mean_size": 13.0}}}, {"quantity": "the mean static electronic polarisability, in Å³", "methods_and_checks": ["ωB97M-V without its VV10 term, in PySCF, with all electrons in x2c-TZVPPall and diffuse functions. The polarisability is the electronic part alone, from the dipole in small static fields. The check that follows covers only the members that are marked as within it. On 16 measured polarisabilities (of hydrides, halides, three metallocenes and OsO4), ωB97M-V is off by a mean of 0.31 Å³ (3.6%), which passes the limit of 6% that was set beforehand, as do its trends."], "members": [{"member": "MoMe3", "ωB97M-V": 13.6}, {"member": "MoMeF2", "ωB97M-V": 7.93}, {"member": "MoF3", "ωB97M-V": 5.41}]}]}